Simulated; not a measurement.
{"formula": "Cd2Ta2O7", "space_group": "Fd-3m", "property": "elastic stiffness", "method": {"name": "r²SCAN, from the stresses under strains of about 1% with the atoms relaxed, at 0 K", "program": "dft", "known_error": "In our tests of r²SCAN on semiconductors and insulators without moments, the bulk modulus was typically 6% from the measured one (167 crystals), and the shear modulus 4%, mostly too high (57)."}, "notes": ["The constants are the independent ones, in Voigt's notation.", "The first three moduli are a polycrystal's, as Hill's means of Reuss's and Voigt's bounds, and they give the sound speeds and the Debye temperature. The hydrostatic bulk modulus is a single crystal's, in the limit of zero pressure. The minimum conductivity is Cahill's estimate of what vibrations alone would carry in the same solid fully disordered, at high temperature, and isn't the crystal's.", "An elastically stable crystal can still have unstable vibrations.", "The values leave out spin–orbit coupling.", "The remaining notes are on the crystal's structure and ground state.", "The gap in r²SCAN is typically 20 to 30% too narrow, by our tests."], "values": {"bulk_modulus_GPa": 174, "shear_modulus_GPa": 93.9, "young_modulus_GPa": 239, "poisson_ratio": 0.27, "elastically_stable": true, "elastic_constants_GPa": {"C11": 290, "C12": 117, "C44": 99.2}, "density_g_per_cm3": 8.27, "hydrostatic_bulk_modulus_GPa": 174, "bulk_modulus_bounds_GPa": [174, 174], "shear_modulus_bounds_GPa": [93.6, 94.1], "universal_anisotropy_index": 0.02, "bulk_over_shear_modulus": 1.86, "young_moduli_along_x_y_z_GPa": [223, 223, 223], "linear_compressibilities_along_x_y_z_per_TPa": [1.91, 1.91, 1.91], "longitudinal_sound_speed_km_per_s": 6.02, "transverse_sound_speed_km_per_s": 3.37, "mean_sound_speed_km_per_s": 3.75, "debye_temperature_K": 478, "minimum_lattice_thermal_conductivity_W_per_m_K": 1.3}, "structure": {"origin_choice": 2, "cell": {"a": 10.391}, "sites": [["Cd", "16c", 0, 0, 0], ["Ta", "16d", 0.5, 0.5, 0.5], ["O", "8a", 0.125, 0.125, 0.125], ["O", "48f", 0.4321, 0.125, 0.125]], "relaxed_in": "r²SCAN", "starting_structure": "a measured one from the Crystallography Open Database"}, "ground_state": {"method": "r²SCAN", "program": "dft", "energy_above_hull_meV_per_atom": 0, "magnetic_order": "none"}, "run_times": {"this_property": ["r²SCAN relaxation in a fixed cell for the elastic constants (22 atoms, 4×4×4 k-mesh, 4 steps): 9 s on 16 vCPUs (AMD EPYC).", "r²SCAN relaxation in a fixed cell for the elastic constants, 2 runs (22 atoms, 4×4×4 k-mesh): 7 s (2 steps) and 31 s (4 steps) on 4 vCPUs (Intel Xeon 6975P-C).", "Together these used 4.9 vCPU-minutes."]}}